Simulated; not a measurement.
{"formula": "Nb2PdSe2S4", "space_group": "C2/m", "property": "one free layer's structure and bands, and the energy to peel it off the crystal", "method": {"name": "r²SCAN+rVV10", "program": "dft", "known_error": "In our tests its exfoliation energies lay within the wide scatter of measurements for three crystals and 35% under the one measurement for a fourth, and of gapless layers only graphene has been compared, whose work function it put 0.3 eV too low."}, "notes": ["The layer's values leave out spin–orbit coupling.", "The shortest contact between the crystal's layers is S–S.", "The layer was relaxed with about 14 Å of vacuum between its images, keeping its symmetry, and wasn't tested for distortions or unstable vibrations. Its cell is converged to about 0.3% by its stress, with any steps made between relaxations in fixed cells.", "The space group and the ground state are the bulk crystal's, as are the sizes of the errors in the later notes, though their warnings about the method hold for the layer too."], "caution": "Some of these results are doubtful; see the notes after them.", "values": {"exfoliation_energy_meV_per_Å2": 23.0, "exfoliation_energy_meV_per_atom": 78, "layer_band_gap_eV": 0.0, "layer_states_at_fermi_level_per_eV_per_atom": 0.18, "layer_band_overlap_eV": 0.36, "layer_work_function_eV": 5.68, "layer_magnetic_order": "none", "layer_thickness_between_outermost_nuclei_Å": 3.64, "layer_strain_when_freed_percent": {"least": -0.5, "greatest": 0.0}, "layer_spacing_in_the_crystal_Å": 5.96, "shortest_contact_between_layers_Å": 3.41}, "structure": {"free_layer": {"layer_group_in_its_standard_setting": "c2/m11", "cell": {"a": 3.296, "b": 9.405, "gamma": 100.09}, "columns": ["element", "x", "y", "height_Å"], "atoms": [["Pd", 0.0, 0.0, 0.0], ["Nb", 0.3542, 0.7083, -0.444], ["Nb", 0.6459, 0.2917, 0.444], ["Se", 0.7557, 0.5115, -1.401], ["Se", 0.2443, 0.4885, 1.401], ["S", 0.921, 0.842, -1.821], ["S", 0.106, 0.2121, -1.27], ["S", 0.894, 0.7879, 1.27], ["S", 0.079, 0.158, 1.821]], "relaxed_in": "r²SCAN+rVV10"}, "bulk_crystal": {"cell": {"a": 12.132, "b": 3.296, "c": 10.108, "beta": 115.3}, "sites": [["Pd", "2a", 0, 0, 0], ["Nb", "4i", 0.3239, 0, 0.7174], ["Se", "4i", 0.3452, 0, 0.4583], ["S", "4i", 0.0097, 0, 0.2367], ["S", "4i", 0.2125, 0, 0.1229]], "relaxed_in": "r²SCAN+rVV10", "starting_structure": "a calculated one from the Open Quantum Materials Database"}}, "ground_state": {"method": "r²SCAN+rVV10", "program": "dft", "energy_above_hull_meV_per_atom": 15, "magnetic_order": "none"}, "notes_on_the_results": {"notes": ["The layer's bands overlap only slightly, and the method makes gaps too narrow, so the real layer may have one."]}, "run_times": {"this_property": ["r²SCAN+rVV10 single point, 14 runs (9 atoms): from 9 s (102 k-points, cell with vacuum) to 41 s (1,122 k-points) on 16 vCPUs, summing to 6.5 min.", "r²SCAN+rVV10 relaxation in a fixed cell, 4 runs (9 atoms, 102 k-points, cell with vacuum): from 16 s (4 steps) to 20 s (5 steps) on 16 vCPUs (AMD EPYC), summing to 74 s.", "r²SCAN+rVV10 single point with band energies, 3 runs (9 atoms, 102 k-points, cell with vacuum): from 15 s (bands at 27 k-points) to 18 s (bands at 30 k-points) on 16 vCPUs (AMD EPYC), summing to 51 s.", "Together these used 2.3 vCPU-hours."]}}